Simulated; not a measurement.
{"series": "On fluorinated β-Ga₂O₃(010), with 11.6 F per nm², a reagent hands one Cl to one Ga atom that has 2 already, and leaves with one of the surface's halogen atoms", "what_changes": "the reagent", "about": "These values are gathered from the members' own records, and the series may have further members that aren't given here. A pair of members is compared in the methods that have both. The methods disagree on it if two put it in opposite orders, each by more than any stated margin, and it's otherwise too close to tell if one is within that margin. Signs are counted likewise. A percentage is null where the mean size is within the margin. Agreement between methods doesn't show that they're right.", "quantities": [{"quantity": "the saddle's energy from the gas, in eV", "methods_and_checks": ["A model of a step in thermal atomic layer etching. Materials and reagents are varied systematically, so this pair needn't be a known or workable etch. A star marks what is bound to the surface. Each gas is the one written molecule, though some would condense or form dimers, as those of Al and Ga do strongly. Plane-wave PAW DFT on slabs in the DFT code, with no zero-point terms. A learned potential proposed the structures, r²SCAN+rVV10 converged them, and any other method is a single point on those. This sort missed our check against the temperatures at which chlorosilanes begin to exchange Cl for F on fluoride powders, which tests only an order. Over 14 cases, the path's highest point over the free reagent in r²SCAN+rVV10 put 16 of 22 like pairs (73%) in the measured order, where the mark was 75% and chance gives 50%. No other reagent or sort of surface was tested. Si(CH₃)₄, which doesn't react, lay above SiCl₄ on 5 of the 5 fluorides that have both values, where the mark was 5 of 6. No single step's measured barrier was found. RPBE has no dispersion term, so can put a state that dispersion binds, as it does a large adsorbed molecule, far too high. The methods' agreement is therefore also counted without it. A search with twice the effort and another seed led DFT to a highest saddle or a product over 0.1 eV lower in 8 of 28 repeated cases (by up to 1.19 eV), and to another sort of outcome in 3. On bare oxides alone, it found a lower one in 4 of 7. "], "members": [{"member": "AlCl(CH₃)₂", "note": "F* + AlCl(CH₃)₂ → Cl* + AlF(CH₃)₂. Al goes to a terminal F that isn't bonded to that Ga atom. The Al–F bond is already made at the path's start, and its forming may have a barrier. In r²SCAN+rVV10 this path's own products lie 0.9 eV above the saddle. Other bonds have also changed by the path's end. Once the gas had left, the ligand moved to another atom. It's on the prepared surface, which can rebuild to a lower form. The forms with several ligands are from one search alone. Its starting surface may be metastable. Its own record lists a doubt.", "r²SCAN+rVV10": -1.49, "HSE06-D3(BJ)": -1.34, "rev-vdW-DF2": -1.14, "RPBE": 0.22, "ωB97M-V": -1.49}, {"member": "BCl₃", "note": "F* + BCl₃ → Cl* + BFCl₂. B goes to a terminal F that isn't bonded to that Ga atom. Once the gas had left, the ligand moved to another atom. It's on the prepared surface, which can rebuild to a lower form. The forms with several ligands are from one search alone. Its starting surface may be metastable. No saddle was found on its path, and the barrier is unknown."}, {"member": "SiCl₄", "note": "F* + SiCl₄ → Cl* + SiFCl₃. Si goes to a bridging F of the same Ga atom. Other bonds have also changed by the path's end. It's on the prepared surface, which can rebuild to a lower form. The forms with several ligands are from one search alone. Its starting surface may be metastable. Its own record lists a doubt.", "r²SCAN+rVV10": 1.55, "HSE06-D3(BJ)": 1.52, "rev-vdW-DF2": 1.64, "RPBE": 2.86, "ωB97M-V": 1.52}, {"member": "TiCl₄", "note": "F* + TiCl₄ → Cl* + TiFCl₃. Ti goes to a terminal F that isn't bonded to that Ga atom. Once the gas had left, the ligand moved to another atom. It's on the prepared surface, which can rebuild to a lower form. The forms with several ligands are from one search alone. Its starting surface may be metastable. The path rises with no saddle."}], "agreement": {"margin": 0.03, "all methods but RPBE": {"on_each_member's_sign": {"agree": 2, "disagree": 0}, "on_each_pair's_order": {"agree": 1, "disagree": 0}}, "all methods": {"on_each_member's_sign": {"agree": 1, "disagree": 1}, "on_each_pair's_order": {"agree": 1, "disagree": 0}}, "HSE06-D3(BJ) against r²SCAN+rVV10": {"on_each_member's_sign": {"agree": 2, "disagree": 0}, "on_each_pair's_order": {"agree": 1, "disagree": 0}, "mean_difference": 0.06, "mean_absolute_difference_as_percent_of_the_mean_size": 5.9, "mean_absolute_difference_in_changes_between_members_as_percent_of_their_mean_size": 5.9}, "rev-vdW-DF2 against r²SCAN+rVV10": {"on_each_member's_sign": {"agree": 2, "disagree": 0}, "on_each_pair's_order": {"agree": 1, "disagree": 0}, "mean_difference": 0.22, "mean_absolute_difference_as_percent_of_the_mean_size": 14.5, "mean_absolute_difference_in_changes_between_members_as_percent_of_their_mean_size": 8.6}, "ωB97M-V against r²SCAN+rVV10": {"on_each_member's_sign": {"agree": 2, "disagree": 0}, "on_each_pair's_order": {"agree": 1, "disagree": 0}, "mean_difference": -0.015, "mean_absolute_difference_as_percent_of_the_mean_size": 1.0, "mean_absolute_difference_in_changes_between_members_as_percent_of_their_mean_size": 1.0}, "RPBE against r²SCAN+rVV10": {"on_each_member's_sign": {"agree": 1, "disagree": 1}, "on_each_pair's_order": {"agree": 1, "disagree": 0}, "mean_difference": 1.51, "mean_absolute_difference_as_percent_of_the_mean_size": 99.3, "mean_absolute_difference_in_changes_between_members_as_percent_of_their_mean_size": 13.2}}}, {"quantity": "the reaction energy, in eV", "methods_and_checks": ["A model of a step in thermal atomic layer etching. Materials and reagents are varied systematically, so this pair needn't be a known or workable etch. A star marks what is bound to the surface. Each gas is the one written molecule, though some would condense or form dimers, as those of Al and Ga do strongly. Plane-wave PAW DFT on slabs in the DFT code, with no zero-point terms. A learned potential proposed the structures, r²SCAN+rVV10 converged them, and any other method is a single point on those. This sort missed our check against the temperatures at which chlorosilanes begin to exchange Cl for F on fluoride powders, which tests only an order. Over 14 cases, the path's highest point over the free reagent in r²SCAN+rVV10 put 16 of 22 like pairs (73%) in the measured order, where the mark was 75% and chance gives 50%. No other reagent or sort of surface was tested. Si(CH₃)₄, which doesn't react, lay above SiCl₄ on 5 of the 5 fluorides that have both values, where the mark was 5 of 6. No single step's measured barrier was found. RPBE has no dispersion term, so can put a state that dispersion binds, as it does a large adsorbed molecule, far too high. The methods' agreement is therefore also counted without it. A search with twice the effort and another seed led DFT to a highest saddle or a product over 0.1 eV lower in 8 of 28 repeated cases (by up to 1.19 eV), and to another sort of outcome in 3. On bare oxides alone, it found a lower one in 4 of 7. "], "members": [{"member": "AlCl(CH₃)₂", "note": "F* + AlCl(CH₃)₂ → Cl* + AlF(CH₃)₂. Once the gas had left, the ligand moved to another atom. A first search with the ligand held on the reacting atom put it 1.3 eV higher in r²SCAN+rVV10. It's on the prepared surface, which can rebuild to a lower form. The forms with several ligands are from one search alone. Its starting surface may be metastable. Its own record lists a doubt.", "r²SCAN+rVV10": -0.55, "HSE06-D3(BJ)": -0.6, "rev-vdW-DF2": -0.58, "RPBE": -0.4, "ωB97M-V": -0.6}, {"member": "BCl₃", "note": "F* + BCl₃ → Cl* + BFCl₂. Once the gas had left, the ligand moved to another atom. A first search with the ligand held on the reacting atom put it 1.3 eV higher in r²SCAN+rVV10. It's on the prepared surface, which can rebuild to a lower form. The forms with several ligands are from one search alone. Its starting surface may be metastable.", "r²SCAN+rVV10": -0.94, "HSE06-D3(BJ)": -0.99, "rev-vdW-DF2": -0.89, "RPBE": -0.73, "ωB97M-V": -1.0}, {"member": "SiCl₄", "note": "F* + SiCl₄ → Cl* + SiFCl₃. It's on the prepared surface, which can rebuild to a lower form. The forms with several ligands are from one search alone. Its starting surface may be metastable. Other bonds changed too, so its value isn't this step's."}, {"member": "TiCl₄", "note": "F* + TiCl₄ → Cl* + TiFCl₃. Once the gas had left, the ligand moved to another atom. A first search with the ligand held on the reacting atom put it 1.3 eV higher in r²SCAN+rVV10. It's on the prepared surface, which can rebuild to a lower form. The forms with several ligands are from one search alone. Its starting surface may be metastable. Its own record lists a doubt.", "r²SCAN+rVV10": -0.54, "HSE06-D3(BJ)": -0.6, "rev-vdW-DF2": -0.54, "RPBE": -0.45, "ωB97M-V": -0.62}], "agreement": {"margin": 0.03, "all methods but RPBE": {"on_each_member's_sign": {"agree": 3, "disagree": 0}, "on_each_pair's_order": {"agree": 2, "disagree": 0, "too_close_to_tell": 1}}, "all methods": {"on_each_member's_sign": {"agree": 3, "disagree": 0}, "on_each_pair's_order": {"agree": 2, "disagree": 1}}, "HSE06-D3(BJ) against r²SCAN+rVV10": {"on_each_member's_sign": {"agree": 3, "disagree": 0}, "on_each_pair's_order": {"agree": 2, "disagree": 0, "too_close_to_tell": 1}, "mean_difference": -0.0533, "mean_absolute_difference_as_percent_of_the_mean_size": 7.9, "mean_absolute_difference_in_changes_between_members_as_percent_of_their_mean_size": 2.5}, "rev-vdW-DF2 against r²SCAN+rVV10": {"on_each_member's_sign": {"agree": 3, "disagree": 0}, "on_each_pair's_order": {"agree": 2, "disagree": 0, "too_close_to_tell": 1}, "mean_difference": 0.00667, "mean_absolute_difference_as_percent_of_the_mean_size": 3.9, "mean_absolute_difference_in_changes_between_members_as_percent_of_their_mean_size": 20.0}, "ωB97M-V against r²SCAN+rVV10": {"on_each_member's_sign": {"agree": 3, "disagree": 0}, "on_each_pair's_order": {"agree": 2, "disagree": 0, "too_close_to_tell": 1}, "mean_difference": -0.0633, "mean_absolute_difference_as_percent_of_the_mean_size": 9.4, "mean_absolute_difference_in_changes_between_members_as_percent_of_their_mean_size": 7.5}, "RPBE against r²SCAN+rVV10": {"on_each_member's_sign": {"agree": 3, "disagree": 0}, "on_each_pair's_order": {"agree": 2, "disagree": 0, "too_close_to_tell": 1}, "mean_difference": 0.15, "mean_absolute_difference_as_percent_of_the_mean_size": 22.2, "mean_absolute_difference_in_changes_between_members_as_percent_of_their_mean_size": 30.0}}}]}